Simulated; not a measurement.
{"material": "amorphous SiO₂/largely crystalline HfO₂ with an oxide layer of Te, at 10.9×10¹⁴ cations/cm²", "family": "thinner and thicker dipole layers between amorphous silica and largely crystalline hafnia", "design": {"dopant": "Te", "codopant": null, "share": 50, "cations": 12}, "added_cations_1e14_per_cm2": {"Te": 10.88}, "method": "Learned potentials made this structure. NEP89 quenched the two films, and PET-MAD relaxed them, and then, with every mass set to 25 u, melted the middle of the stack at 5000 K, held it at 3200 K for 4.5 ps, cooled it to 1400 K in 9 ps and then to 100 K, and relaxed it. r²SCAN at 500 eV (PAW, Γ point, dipole correction) then relaxed it for up to 12 steps, towards 0.12 eV/Å. Atoms tagged 0 stayed where the potentials put them, and those tagged 2 moved as one body. The undoped stacks' and crystalline oxides' values were calculated beforehand in the DFT code, with the same PAW files. A threshold shift is the vacuum step of a blank, which is the same stack with a layer of HfO₂, less this stack's. The blank's layer has as many cations as this one. What HSE06 adds to the blank is taken from a blank with eight. No cell was tested for whether bonds still join the silica to the hafnia.", "check_against_measurements": "At this dose the method failed its check. With La, Al and Y, mean shifts from the blank were 0.37 V off, where predicting no shift gives 0.29, though the three came out in the measured order. From the stack with no layer, which wasn't the check's zero, they were 0.20 V off. The measured values were interpolated or scaled from other doses, and the other elements and quantities are unchecked at this one. No measured shift was compared for Te.", "limits": "There is no silicon channel, gate metal or fixed charge, and the layer was put at the interface by hand. The potentials have no explicit long-range electrostatics. PET-MAD's energies favour large dipoles more than r²SCAN's do, so it probably exaggerates differences between layers. The slab's free faces can set its gap. The melt's height is fixed by an assumed volume for each oxide, which the added thickness mostly repeats.", "note": "This is one small glass. Its step scatters from glass to glass by 0.6 to 1.2 V, depending on the layer, so only the mean of many is a prediction. A state's shares are as the DFT code divides it among the atoms, and another division would give other shares.", "zero_of_the_shifts": "The blank only adds HfO₂ to HfO₂, which should shift nothing, yet its vacuum step lies 0.41 ± 0.05 V from that of the stack with no layer, for an unknown cause. So the zero of these shifts is unsure by about that much, and those from the blank were mostly more negative than the measured ones.", "threshold_shift_of_all_cells_V": {"mean": -0.941, "standard_error": 0.08, "cells": 128, "mean_from_the_stack_with_no_layer": -0.531}, "r2SCAN": {"vacuum_step_hafnia_less_silica_eV": -2.928, "slab_gap_eV": 2.812, "highest_filled_state_shares": {"Si": 0.03, "O": 0.79, "Hf": 0.0, "Te": 0.18}, "lowest_empty_state_shares": {"Si": 0.0, "O": 0.43, "Hf": 0.08, "Te": 0.48}, "threshold_shift_V": 1.665, "largest_force_left_eV_per_angstrom": 0.096, "dopants": {"Te": {"effective_coordination_number": 3.36, "oxygen_bond_angstrom": 1.927, "share_of_its_oxygens_on_Si": 0.29, "share_of_its_oxygens_on_Hf": 0.26}}, "Si_O_Si_bridges": 43, "oxygens_on_one_Si": 10, "O_O_bonds": 0}, "structure_from_the_learned_potentials": {"cell_angstrom": [10.5, 10.5, 32.0], "elements": "Si Si O O Si O Si O Si Si O O O O O O Si O O Si O O Si O O O O O Si O O O O Si O O Si Si O O Si O Si Si O O Si Si O O O O O O Si O O O O O O O Si O O Si O Si Si O O Si O O O Hf Hf O Hf Hf O Hf Hf O O O O O O Hf O O O O O O O O O Hf Hf O O O Hf Hf O O O Hf O O O O Hf O Hf O O Hf Hf O Hf Hf Hf Hf O O O O O Hf O Hf O O O O O Hf O O O Hf Te O Te Te O O O O Te O Te O Te O O O Te O O O O O O Te Te O Te Te O O O O O O O Te", "tags": "101011110001111000100001101100000001100111100011101010011100011000010001112212221112122122111221222121121112122221211122121121211122221121211122111111111111111111111111111111111111", "positions_angstrom": [[10.075, 4.99, 10.993], [3.743, 7.962, 6.272], [0.331, 0.925, 10.651], [6.683, 7.696, 8.168], [7.219, 5.87, 11.939], [1.369, 8.004, 9.51], [5.369, 10.212, 12.405], [2.697, 5.608, 9.319], [7.82, 4.75, 7.325], [2.595, 2.684, 7.602], [5.491, 1.182, 6.439], [2.008, 2.337, 12.026], [6.196, 4.732, 12.463], [2.311, 9.714, 16.422], [5.65, 10.102, 10.79], [7.615, 5.301, 8.844], [2.109, 6.927, 8.582], [10.08, 1.79, 8.438], [6.507, 6.625, 10.657], [6.416, 6.373, 9.052], [4.412, 10.348, 8.401], [3.906, 3.559, 7.921], [4.159, 0.345, 6.864], [0.95, 9.778, 12.575], [3.908, 0.377, 12.679], [9.396, 4.462, 7.162], [4.403, 2.935, 12.729], [4.098, 1.594, 10.445], [6.806, 7.455, 6.556], [1.114, 6.364, 7.45], [6.284, 1.548, 8.935], [2.072, 2.208, 9.038], [2.573, 7.153, 5.42], [4.028, 4.717, 9.042], [5.128, 5.672, 8.389], [10.078, 6.324, 10.058], [10.247, 7.883, 9.615], [6.64, 1.864, 7.37], [7.368, 5.939, 6.3], [2.994, 3.964, 21.106], [7.966, 0.249, 13.636], [8.586, 5.045, 11.651], [10.254, 10.241, 11.555], [9.496, 8.738, 6.628], [3.752, 9.564, 5.972], [1.523, 3.654, 6.928], [3.52, 1.787, 11.954], [0.538, 2.184, 9.666], [4.552, 4.24, 10.474], [0.493, 5.216, 5.232], [10.184, 7.252, 13.115], [6.892, 3.44, 7.093], [1.91, 9.287, 19.188], [9.544, 8.254, 8.189], [1.056, 6.641, 5.858], [0.727, 5.0, 12.184], [9.74, 8.989, 10.657], [10.453, 3.63, 10.169], [3.296, 7.754, 7.837], [2.926, 1.389, 6.711], [8.011, 1.134, 6.972], [8.97, 0.222, 12.388], [4.681, 4.39, 12.076], [10.473, 7.84, 5.675], [5.292, 7.533, 5.94], [9.605, 1.288, 6.944], [10.063, 10.273, 6.562], [5.123, 0.635, 9.644], [0.107, 3.94, 6.224], [7.954, 8.522, 6.085], [10.096, 2.412, 5.836], [3.352, 6.342, 14.006], [2.983, 0.674, 21.029], [5.253, 9.747, 15.85], [1.935, 4.043, 24.951], [8.655, 0.542, 26.332], [6.737, 2.294, 21.025], [4.654, 7.548, 24.757], [3.408, 0.544, 26.342], [6.069, 2.294, 25.232], [5.814, 5.724, 23.157], [1.742, 2.319, 21.252], [1.946, 5.72, 21.199], [9.906, 4.046, 24.746], [0.225, 2.291, 22.964], [9.905, 0.545, 24.75], [4.704, 2.297, 26.708], [5.833, 9.352, 23.023], [4.654, 0.548, 24.754], [0.822, 5.794, 25.232], [0.642, 5.797, 23.122], [1.841, 5.588, 19.121], [8.625, 9.018, 22.349], [9.903, 7.545, 24.747], [1.934, 7.546, 24.952], [9.886, 4.48, 18.476], [9.952, 2.297, 26.706], [7.512, 9.295, 26.756], [7.512, 5.79, 26.761], [6.958, 9.439, 21.09], [6.069, 9.294, 25.234], [8.387, 8.925, 19.622], [0.509, 4.197, 21.143], [2.262, 2.294, 26.768], [9.99, 7.578, 22.671], [9.694, 0.38, 22.603], [3.33, 5.894, 22.725], [2.263, 9.295, 26.767], [5.881, 3.479, 16.342], [3.407, 7.544, 26.344], [7.184, 0.544, 24.941], [4.654, 4.052, 24.757], [1.934, 0.544, 24.954], [10.429, 4.02, 15.186], [0.822, 2.294, 25.236], [3.135, 2.271, 22.929], [6.992, 5.5, 21.463], [8.094, 3.646, 21.786], [9.954, 9.29, 26.707], [8.658, 7.541, 26.333], [9.796, 4.196, 22.662], [7.511, 2.292, 26.755], [4.354, 0.566, 22.6], [4.595, 7.545, 22.626], [0.821, 9.293, 25.235], [1.838, 9.468, 21.173], [7.184, 4.044, 24.942], [3.316, 9.178, 22.59], [3.577, 7.358, 20.624], [3.684, 7.966, 17.736], [7.181, 7.542, 24.948], [3.407, 4.044, 26.343], [9.953, 5.792, 26.704], [8.657, 4.042, 26.331], [0.602, 9.346, 23.098], [9.042, 7.078, 17.545], [4.704, 5.795, 26.718], [5.629, 9.018, 19.357], [2.261, 5.795, 26.763], [4.306, 3.982, 22.669], [8.708, 6.037, 22.381], [5.735, 2.277, 23.01], [4.706, 9.297, 26.713], [6.067, 5.792, 25.24], [4.076, 3.503, 15.892], [3.632, 5.477, 12.622], [1.171, 3.639, 13.454], [7.122, 1.918, 17.292], [8.445, 0.654, 18.063], [10.377, 9.484, 17.475], [7.898, 9.347, 14.42], [2.594, 7.722, 13.526], [8.756, 3.307, 14.636], [6.505, 0.663, 13.064], [8.507, 9.219, 17.738], [3.494, 3.94, 17.632], [4.818, 7.347, 19.113], [4.828, 6.668, 14.629], [2.49, 5.467, 15.028], [5.642, 0.552, 21.006], [6.402, 7.897, 14.5], [8.089, 0.84, 21.528], [8.466, 3.088, 16.659], [8.416, 1.369, 14.753], [3.613, 1.572, 15.982], [0.865, 7.565, 21.187], [1.551, 2.605, 19.229], [0.815, 8.38, 13.916], [4.049, 10.467, 17.005], [0.469, 0.49, 21.102], [1.552, 8.386, 17.603], [1.403, 4.048, 18.03], [10.013, 2.726, 13.106], [5.441, 8.739, 13.072], [6.872, 2.568, 19.047], [6.209, 7.436, 21.309], [7.397, 6.911, 13.166], [5.61, 4.067, 21.092], [7.583, 5.699, 19.544], [9.373, 6.152, 19.137]]}, "structure_after_r2SCAN": {"cell_angstrom": [10.5, 10.5, 32.0], "elements": "Si Si O O Si O Si O Si Si O O O O O O Si O O Si O O Si O O O O O Si O O O O Si O O Si Si O O Si O Si Si O O Si Si O O O O O O Si O O O O O O O Si O O Si O Si Si O O Si O O O Hf Hf O Hf Hf O Hf Hf O O O O O O Hf O O O O O O O O O Hf Hf O O O Hf Hf O O O Hf O O O O Hf O Hf O O Hf Hf O Hf Hf Hf Hf O O O O O Hf O Hf O O O O O Hf O O O Hf Te O Te Te O O O O Te O Te O Te O O O Te O O O O O O Te Te O Te Te O O O O O O O Te", "tags": "101011110001111000100001101100000001100111100011101010011100011000010001112212221112122122111221222121121112122221211122121121211122221121211122111111111111111111111111111111111111", "positions_angstrom": [[10.104, 4.968, 10.974], [3.743, 7.962, 6.272], [0.405, 0.847, 10.598], [6.683, 7.696, 8.168], [7.254, 5.851, 11.931], [1.364, 7.997, 9.517], [5.382, 10.227, 12.368], [2.695, 5.606, 9.323], [7.82, 4.75, 7.325], [2.595, 2.684, 7.602], [5.491, 1.182, 6.439], [2.029, 2.326, 11.977], [6.235, 4.713, 12.467], [2.599, 10.395, 16.215], [5.641, 10.075, 10.76], [7.615, 5.301, 8.844], [2.109, 6.927, 8.582], [10.08, 1.79, 8.438], [6.53, 6.61, 10.665], [6.416, 6.373, 9.052], [4.412, 10.348, 8.401], [3.906, 3.559, 7.921], [4.159, 0.345, 6.864], [0.909, 9.759, 12.595], [3.923, 0.382, 12.669], [9.396, 4.462, 7.162], [4.396, 2.96, 12.721], [4.128, 1.603, 10.437], [6.806, 7.455, 6.556], [1.114, 6.364, 7.45], [6.284, 1.548, 8.935], [2.072, 2.208, 9.038], [2.573, 7.153, 5.42], [4.028, 4.717, 9.042], [5.128, 5.672, 8.389], [10.084, 6.299, 10.042], [10.243, 7.865, 9.608], [6.64, 1.864, 7.37], [7.368, 5.939, 6.3], [3.441, 4.485, 20.849], [7.984, 0.332, 13.539], [8.625, 5.023, 11.667], [10.252, 10.225, 11.525], [9.496, 8.738, 6.628], [3.752, 9.564, 5.972], [1.523, 3.654, 6.928], [3.544, 1.791, 11.936], [0.55, 2.152, 9.662], [4.574, 4.238, 10.465], [0.493, 5.216, 5.232], [10.263, 7.195, 13.199], [6.892, 3.44, 7.093], [2.225, 9.845, 18.942], [9.544, 8.254, 8.189], [1.056, 6.641, 5.858], [0.769, 4.976, 12.144], [9.726, 8.936, 10.688], [10.439, 3.578, 10.192], [3.296, 7.754, 7.837], [2.926, 1.389, 6.711], [8.011, 1.134, 6.972], [8.977, 0.334, 12.281], [4.715, 4.398, 12.055], [10.473, 7.84, 5.675], [5.292, 7.533, 5.94], [9.605, 1.288, 6.944], [10.063, 10.273, 6.562], [5.132, 0.629, 9.632], [0.107, 3.94, 6.224], [7.954, 8.522, 6.085], [10.096, 2.412, 5.836], [3.447, 6.423, 13.962], [3.428, 1.172, 20.768], [5.475, 10.231, 15.578], [2.364, 4.557, 24.694], [9.084, 1.056, 26.076], [7.194, 2.8, 20.844], [5.082, 8.061, 24.5], [3.837, 1.058, 26.085], [6.498, 2.807, 24.975], [6.261, 6.235, 22.903], [2.2, 2.828, 20.966], [2.396, 6.228, 20.887], [10.334, 4.56, 24.49], [0.68, 2.81, 22.725], [10.333, 1.058, 24.493], [5.133, 2.811, 26.452], [6.282, 9.861, 22.771], [5.083, 1.061, 24.498], [1.25, 6.308, 24.975], [1.083, 6.307, 22.874], [2.269, 6.053, 18.822], [9.081, 9.536, 22.112], [10.332, 8.059, 24.49], [2.363, 8.06, 24.695], [10.353, 4.933, 18.083], [10.381, 2.81, 26.45], [7.941, 9.809, 26.499], [7.94, 6.304, 26.504], [7.424, 9.941, 20.824], [6.498, 9.808, 24.977], [8.839, 9.172, 19.458], [0.947, 4.704, 20.869], [2.69, 2.808, 26.511], [10.437, 8.084, 22.402], [10.15, 0.893, 22.352], [3.769, 6.418, 22.444], [2.691, 9.808, 26.51], [6.426, 3.884, 16.33], [3.835, 8.058, 26.087], [7.612, 1.058, 24.684], [5.083, 4.565, 24.5], [2.363, 1.058, 24.697], [10.589, 4.249, 14.983], [1.25, 2.807, 24.979], [3.592, 2.783, 22.651], [7.447, 6.022, 21.178], [8.534, 4.166, 21.585], [10.382, 9.804, 26.45], [9.087, 8.054, 26.076], [10.255, 4.71, 22.401], [7.94, 2.805, 26.498], [4.797, 1.063, 22.333], [5.042, 8.048, 22.351], [1.249, 9.807, 24.978], [2.272, 9.982, 20.919], [7.613, 4.558, 24.685], [3.769, 9.681, 22.324], [4.021, 7.872, 20.339], [4.027, 8.572, 17.497], [7.61, 8.056, 24.692], [3.835, 4.558, 26.086], [10.382, 6.305, 26.447], [9.086, 4.555, 26.074], [1.054, 9.856, 22.844], [9.63, 7.572, 17.336], [5.132, 6.308, 26.462], [6.071, 9.522, 19.096], [2.69, 6.308, 26.506], [4.748, 4.513, 22.407], [9.166, 6.553, 22.088], [6.18, 2.787, 22.785], [5.134, 9.81, 26.456], [6.496, 6.305, 24.983], [4.655, 4.052, 15.705], [3.708, 5.534, 12.597], [1.314, 3.664, 13.409], [7.399, 2.247, 17.254], [8.53, 0.913, 18.243], [10.654, 10.095, 17.27], [7.992, 9.374, 14.238], [2.643, 7.774, 13.497], [8.946, 3.37, 14.543], [6.514, 0.706, 12.976], [8.833, 9.596, 17.602], [4.002, 4.472, 17.426], [5.196, 7.9, 18.78], [4.922, 6.734, 14.603], [2.652, 5.534, 15.032], [6.088, 1.061, 20.76], [6.528, 7.975, 14.426], [8.534, 1.339, 21.316], [8.942, 3.066, 16.53], [8.397, 1.433, 14.676], [4.009, 2.194, 15.794], [1.319, 8.072, 20.938], [2.047, 3.111, 18.962], [0.858, 8.382, 13.928], [4.396, 11.042, 16.766], [0.91, 1.01, 20.856], [1.829, 9.044, 17.32], [1.921, 4.511, 17.707], [10.208, 2.611, 13.198], [5.501, 8.754, 13.038], [7.344, 3.126, 18.901], [6.656, 7.946, 21.064], [7.457, 6.895, 13.158], [6.056, 4.582, 20.858], [8.06, 6.164, 19.27], [9.875, 6.537, 18.874]]}, "run_times": ["melt and quench of 2 cells with the learned potential PET-MAD, 64 runs (180 atoms): 2,871 to 10,060 s each on 4 vCPUs (AMD EPYC, Intel Xeon).", "r²SCAN relaxation, 128 runs (180 atoms): 181 to 1,734 s each on 16 vCPUs (AMD EPYC, Intel Xeon).", "HSE06 single point, 4 runs (180 atoms): 1,315 to 2,470 s each on 16 vCPUs (Intel Xeon)."]}